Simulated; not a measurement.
{"molecule": "Ru(CO)3(N2)", "what": "The cross section and rate for the ionisation of tricarbonyl(dinitrogen)ruthenium by electrons, with its polarisability, in the gas", "formula": "C3N2O3Ru", "ligands": {"CO": "carbonyl", "N2": "dinitrogen"}, "about": "Each species is calculated as one molecule in vacuum, in its lowest form found. Molecules are chosen to fill series, and some have never been made.", "series": ["The ions of M(CO)3(N2), in the gas", "The ions of Ru(CO)3L (L neutral), in the gas", "The ions of Ru(CO)ₙ(N2), in the gas"], "method": {"structure": "The lowest form found of the neutral, a singlet, from starts that the learned potential OrbMol-v2 proposed. It was relaxed in ωB97X-D3(BJ), in PySCF.", "cross_section": "The binary-encounter-Bethe (BEB) model of Kim and Rudd (Phys. Rev. A 50, 3954), a formula with no fitted constant, on the binding and kinetic energies of Hartree–Fock orbitals from PySCF 2.15.1. Those are in def2-TZVP. The level with the largest share (99%) of the orbital that ωB97X-D3(BJ)'s ion lacks is moved to ωB97M-V's vertical ionisation energy, as is any that lies above that, and the others keep Hartree–Fock's energies, which are often too deep. The rates depend strongly on those levels, so they're rougher than the peak. It's the total over all the ions that a collision gives, but leaves out excitation followed by autoionisation. Orbitals of like energies are listed together. Atoms beyond Ne have that basis uncontracted, and SBKJC core potentials, after Huo and Kim (Chem. Phys. Lett. 319, 576). Ionisation from those cores is left out.", "on_G₀W₀'s_levels": "The same sum, on ωB97X-D3(BJ)'s orbitals in that basis, with their binding energies from PySCF's G₀W₀ (density-fitted, by analytic continuation), and with no level moved. Each estimates a band of the photoelectron spectrum, without spin–orbit coupling, though beyond about 20 eV a real band often breaks up into satellites. Levels that DFT puts deeper than 40 eV only keep DFT's energies, and are marked so. A level's make-up is Löwdin's, in the free atoms' orbitals.", "dipole_and_polarisability": "ωB97M-V without its VV10 term, in PySCF, with all electrons in x2c-TZVPPall and diffuse functions. The polarisability is the electronic part alone, from the dipole in small static fields."}, "checks_against_measurements": ["On 1 measured peak cross section of a transition metal's compound, BEB on Hartree–Fock's levels is off by 0.30 Å² (2.0%), but that is too few to judge. BEB on G₀W₀'s levels is off by 9.7%.", "The rates, and the cross sections away from the peak, aren't checked.", "On 23 measured first photoelectron bands of transition metals' compounds (mostly closed shells), G₀W₀ is off by a mean of 0.25 eV (2.6%) and at most 0.7 eV, which passes the limit of 5% that was set beforehand. Their deeper levels aren't checked.", "On 16 measured polarisabilities (of hydrides, halides, three metallocenes and OsO4), ωB97M-V is off by a mean of 0.31 Å³ (3.6%), which passes the limit of 6% that was set beforehand, as do its trends. It had no case like this one, so this counts as unchecked."], "vertical_ionisation_energy_eV": {"ωB97M-V": 7.86, "PBE0-D3(BJ)": 8.08, "r²SCAN-D4": 8.25, "B2GP-PLYP-D3(BJ)": 8.38, "CCSD(T)": 8.12}, "Hartree–Fock_orbitals_[binding_eV,kinetic_eV,electrons]": [[8.9, 56.4, 2, "moved to the ionisation energy"], [9.0, 56.0, 2], [10.1, 61.1, 2], [11.0, 60.4, 2], [16.4, 53.8, 2], [16.9, 54.7, 4], [17.4, 52.7, 6], [17.7, 50.4, 4], [18.3, 47.9, 4], [18.4, 44.0, 2], [19.3, 56.1, 2], [21.8, 68.8, 6], [23.6, 59.5, 2], [40.9, 77.6, 6], [41.5, 69.8, 2], [59.6, 59.3, 6], [86.9, 37.0, 2], [309.5, 436.2, 6], [428.1, 602.0, 4], [561.8, 794.4, 6]], "BEB_cross_section_Å²": {"8 eV": 0.0202, "10 eV": 0.455, "12 eV": 1.23, "15 eV": 2.38, "20 eV": 4.55, "30 eV": 9.3, "50 eV": 13.8, "70 eV": 15.4, "100 eV": 15.7, "200 eV": 13.4, "500 eV": 8.35, "1000 eV": 5.19}, "its_peak": {"eV": 92, "Å²": 15.7}, "BEB_rate_coefficient_for_Maxwellian_electrons_m³_per_s": {"kT = 2 eV": {"value": 6e-16, "with_the_methods'_highest_and_lowest_ionisation_energies": [5e-16, 6e-16]}, "kT = 3 eV": {"value": 3.6e-15, "with_the_methods'_highest_and_lowest_ionisation_energies": [3.3e-15, 3.6e-15]}, "kT = 5 eV": {"value": 2e-14, "with_the_methods'_highest_and_lowest_ionisation_energies": [1.8e-14, 2e-14]}, "kT = 10 eV": {"value": 9.7e-14, "with_the_methods'_highest_and_lowest_ionisation_energies": [9.4e-14, 9.7e-14]}}, "on_G₀W₀'s_levels": {"G₀W₀_levels_[binding_eV,kinetic_eV,electrons,make-up]": [[7.8, 56.9, 2, "75% Ru 4d"], [8.2, 57.2, 2, "64% Ru 4d"], [8.9, 61.5, 2, "79% Ru 4d"], [9.9, 61.3, 2, "72% Ru 4d, 20% O 2p"], [14.3, 55.2, 2, "31% C 2s, 28% O 2p"], [15.0, 57.7, 2, "38% O 2p"], [15.6, 54.0, 8, "63% O 2p, 29% C 2p"], [16.0, 52.6, 6, "48% O 2p, 28% C 2p"], [16.8, 57.5, 2, "47% N 2p, 26% N 2s"], [17.4, 46.3, 4, "90% N 2p"], [18.8, 67.8, 6, "45% O 2p, 22% C 2s"], [20.5, 59.6, 2, "42% N 2s, 40% N 2p"], [34.6, 78.7, 6, "57% O 2s"], [35.5, 71.1, 2, "68% N 2s, 29% N 2p"], [52.7, 59.9, 4, "98% Ru 4p", "DFT's"], [53.4, 59.6, 2, "97% Ru 4p", "DFT's"], [76.4, 37.3, 2, "94% Ru 4s", "DFT's"], [283.0, 435.4, 6, "99% C 1s", "DFT's"], [396.2, 601.2, 4, "100% N 1s", "DFT's"], [525.2, 793.7, 6, "100% O 1s", "DFT's"]], "BEB_cross_section_Å²": {"8 eV": 0.0266, "10 eV": 0.743, "12 eV": 1.74, "15 eV": 3.05, "20 eV": 6.25, "30 eV": 11.7, "50 eV": 16.7, "70 eV": 18.2, "100 eV": 18.3, "200 eV": 15.4, "500 eV": 9.51, "1000 eV": 5.89}, "its_peak": {"eV": 86, "Å²": 18.5}, "BEB_rate_coefficient_for_Maxwellian_electrons_m³_per_s": {"kT = 2 eV": 8.6e-16, "kT = 3 eV": 5e-15, "kT = 5 eV": 2.6e-14, "kT = 10 eV": 1.2e-13}, "agreement": "Its first level, at 7.82 eV, is 1% below ωB97M-V's vertical ionisation energy without its spin–orbit shift. Its peak is 17% above that on Hartree–Fock's levels, and its rate at kT = 3 eV is 39% above theirs."}, "in_ωB97M-V": {"dipole_moment_D": 2.3, "mean_polarisability_Å³": 15.4}, "atoms_in_ωB97X-D3(BJ)_Å": "Ru 0.000 0.000 0.000; C -0.944 -1.445 -0.834; O -1.461 -2.406 -1.169; C -1.535 0.377 1.000; O -2.475 0.637 1.590; C 1.060 0.452 1.532; O 1.650 0.539 2.505; N 1.661 -0.239 -1.214; N 2.528 -0.329 -1.874", "run_times": ["ωB97X-D3(BJ) relaxations of a neutral species, with its vibrations, and its single points in four functionals and with spin–orbit coupling, and its ions at that structure, its Hartree–Fock orbitals and its dipole in small fields, in PySCF (9 atoms): 1,432 s on 8 vCPUs (AMD EPYC).", "ωB97X-D3(BJ) single points of a neutral and its cation, with the neutral's Hartree–Fock orbitals and G0W0 levels, in PySCF (9 atoms): 91 s on 8 vCPUs (Intel Xeon)."]}